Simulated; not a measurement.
{"formula": "ScRh2Cu", "space_group": "P4/mmm", "property": "electric field gradients and quadrupole couplings", "method": {"name": "r²SCAN", "program": "dft", "known_error": "In our tests on 74 crystals, none a known magnet or with a U, 83 quadrupole couplings lay typically 10% from the measured ones, but small ones can be far off, and in four salts with nearly degenerate d orbitals Fe's Mössbauer splittings were mostly 1.6 to 3 times too large."}, "notes": ["The gradients are for atoms at rest. Vzz is the tensor's principal value of largest size. A coupling is the size of eQVzz/h, for the isotope's tabulated quadrupole moment Q (Stone, IAEA, INDC(NDS)-0833, 2021).", "The gradients are those of the magnetic state, whose order, uneven filling of the orbitals or slight distortion can give a site a gradient or an asymmetry that the structure's symmetry forbids. Where it makes a site's atoms differ, the largest is given. An NQR line leaves out the hyperfine field of that order, which would split it."], "caution": "Some of these results are doubtful; see the notes after them.", "structure": {"cell": {"a": 3.971, "c": 3.644}, "sites": [["Sc", "1a", 0, 0, 0], ["Rh", "2e", 0, 0.5, 0.5], ["Cu", "1c", 0.5, 0.5, 0]], "relaxed_in": "r²SCAN", "starting_structure": "a calculated one from the Alexandria database"}, "values": {"sites": {"Sc": {"Vzz_1e21_V_per_m2": -0.36, "asymmetry": 0.0, "isotope": "45Sc", "quadrupole_coupling_size_MHz": 1.89, "highest_NQR_line_MHz": 0.406}, "Rh": {"Vzz_1e21_V_per_m2": -6.53, "asymmetry": 0.2}, "Cu": {"Vzz_1e21_V_per_m2": -2.28, "asymmetry": 0.0, "Vzz_axis": "along c", "isotope": "63Cu", "quadrupole_coupling_size_MHz": 12.1, "highest_NQR_line_MHz": 6.06}}}, "ground_state": {"method": "r²SCAN", "program": "dft", "energy_above_hull_meV_per_atom": 37, "magnetic_order": "ferromagnetic"}, "notes_on_the_results": {"notes": ["By Löwdin's projections, Cu's d orbitals hold 9.68 electrons, and dxy + dx²−y² − (dxz + dyz)/2 − dz² is 0.00, with z along the axis of Vzz. These counts move charge from anions to cations, so they compare only between sites with like neighbours, and to about 0.03 electron. A positive imbalance makes Vzz more positive, but uneven p orbitals, which aren't counted, often outweigh it.", "At Sc and Rh, a coarser mesh of k-points may change the gradient by up to a quarter, or by 0.04 × 10²¹ V/m² where it is small.", "The remaining notes are on the crystal's structure and ground state.", "DFT often gives a metal weak moments that the real one lacks, so this one's may not be real."]}, "run_times": {"this_property": ["r²SCAN single point with electric field gradients, 2 runs (4 atoms, spin-polarised): 34 s (6,750 k-points) and 80 s (16,800 k-points) on 16 vCPUs (AMD EPYC).", "r²SCAN single point (4 atoms, 3,600 k-points, spin-polarised): 2.0 min on 4 vCPUs (Intel Xeon).", "Together these used 39 vCPU-minutes."]}}